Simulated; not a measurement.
{"formula": "LiGeBO4", "space_group": "I-4", "property": "point defect", "of": {"defect": "O vacancy"}, "method": {"name": "HSE06 supercell at one k-point, with the atoms held where r²SCAN left them after a search in PBEsol, and corrected for its size", "program": "VASP 6.6.1, with our DFT code for the band gap and the permittivities, and pydefect 0.10.1 for the correction", "known_error": "Seven anion vacancies' levels were 0.5 eV from measured ones on average."}, "notes": ["Charges from +2 to 0 were calculated, in a supercell of 91 atoms whose images lie 10.1 Å apart. There, at one mean-value k-point, away from Γ, VASP relaxed eight defect structures with PBEsol, and then, with r²SCAN, the best at each charge that the defect held. A relaxation stops, often at its first step in the second functional, once it is predicted to gain under 4 meV more in the first or 8 meV in the second, and that gain is counted. One that runs out of steps may have up to 50 meV left. The size correction (after Kumagai and Oba) uses a static permittivity of 6.0 to 6.9 by axis.", "Only the nearest neighbours are listed, so longer bonds may be left out.", "The remaining notes are on the crystal's structure and ground state.", "The gap in r²SCAN is typically 20 to 30% too narrow, by our tests."], "caution": "Some of these results are doubtful; see the notes after them.", "values": {"host_band_gap_eV": 6.79, "stable_charges": [2, 1, 0], "further_charges_may_be_stable": true, "transition_levels": [{"charges": "+2/+1", "above_valence_band_eV": 2.74, "below_conduction_band_eV": 4.05}, {"charges": "+1/0", "above_valence_band_eV": 2.86, "below_conduction_band_eV": 3.93}]}, "structure": {"cell": {"a": 4.496, "c": 6.909}, "sites": [["Li", "2a", 0, 0, 0], ["Ge", "2b", 0, 0, 0.5], ["B", "2c", 0, 0.5, 0.25], ["O", "8g", 0.1706, 0.287, 0.3679]], "relaxed_in": "r²SCAN", "starting_structure": "a measured one from the Crystallography Open Database"}, "ground_state": {"method": "r²SCAN", "program": "our DFT code", "energy_above_hull_meV_per_atom": 0, "magnetic_order": "none"}, "notes_on_the_results": {"notes": ["VASP then ran HSE06 on three of the defect's structures and on the perfect cell, with the atoms held. Those are the states that were stable in r²SCAN or might become so, and the hybrid hasn't tested any other charge. The valence-band top is the perfect cell's highest level, moved by r²SCAN's step from its k-point to the true top, and the gap of 6.8 eV is HSE06's by our DFT code.", "As the Fermi level rises through the gap, the defect's charge goes from +2 to +1, then 0. (+2/+1) lies 2.74 eV above the valence-band top and 4.05 eV below the conduction-band bottom. (+1/0) lies 2.86 eV above the valence-band top and 3.93 eV below the conduction-band bottom. No negative state was found to be stable in the gap.", "Counting from the valence-band top, the study from r²SCAN's energies, in the same gap, has (+2/+1) at 2.58 eV; (+1/0) at 2.84 eV.", "At a charge of +2, one Ge atom nearby moves 1.0 Å away from the site, and then has 4 O at 1.71 to 2.02 Å. At a charge of +1, with one unpaired electron and 48% of the atoms' spin on one Ge, its nearest B (at first 1.47 Å away) moves about 0.4 Å outwards, and its nearest Ge (at first 1.76 Å away) moves about 0.05 Å inwards. At a charge of 0, its nearest B (at first 1.47 Å away) moves by under 0.05 Å on average, and its nearest Ge (at first 1.76 Å away) moves about 0.35 Å inwards.", "No run was made at a negative charge, since the search stops where PBEsol shows no level of the defect's own for more electrons, so such a state isn't ruled out.", "The charge +1 is stable by only 0.06 eV, which is within this method's error, so it may not be stable at all. HSE06 often makes so wide a gap too narrow, by a few tenths of an eV or, in the widest, by over 2 eV, so levels may lie further from one edge or both than is given, and one just inside the true gap may be missed."]}, "run_times": {"this_property": ["Our DFT code, r²SCAN single point (7 atoms, 5×5×5 k-mesh): 3 s on 4 vCPUs (AMD EPYC 9R45).", "Our DFT code, HSE06 single point with band energies (7 atoms, 75 k-points, bands at 3 k-points): 15 s on 16 vCPUs (AMD EPYC).", "Our DFT code, r²SCAN single point with band energies (7 atoms, 245 k-points, bands at 4 k-points): 6 s on 4 vCPUs (AMD EPYC).", "Our DFT code, r²SCAN DFPT Γ-point phonons, permittivity and Born charges with their ground state (7 atoms, 5×5×5 k-mesh, further k-points of its own for the field's response): 13 s on 4 vCPUs (AMD EPYC 9R45).", "pydefect, finite-size charge corrections, 8 runs: 2 to 3 s each on 4 vCPUs, summing to 17 s.", "Its runs, timed or not, include those on the perfect crystal, and the semilocal search for the defect's structures."]}}